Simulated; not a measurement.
{"material": "β-Al₁.₅In₀.₅O₃/β-AlGaO₃ on β-Ga₂O₃(001)", "family": "junctions of β-Ga₂O₃'s alloys", "design": {"substrate": "beta-Ga2O3", "face": "001", "first": "beta-Al1.5In0.5O3", "second": "beta-AlGaO3"}, "junction": "β-Al₁.₅In₀.₅O₃/β-AlGaO₃ on β-Ga₂O₃(001)", "structure": "β-gallia", "substrate": "β-Ga₂O₃", "face": "(001)", "method": {"program": "dft", "version": "0.2.0 for most permittivities and relaxations of superlattices", "settings": "PAW at 520 eV. Each layer is relaxed in r²SCAN as a strained bulk crystal. Its band edges are those of a dielectric-dependent hybrid, which is PBE0 with its share of exact exchange set once to the inverse of the layer's electronic permittivity in r²SCAN. r²SCAN adds the shifts from a finer k-mesh and from spin–orbit coupling. The potentials at the atoms of an r²SCAN superlattice line up the two layers, whose middles are held while the interfaces relax, and the barriers are the mean of its two interfaces'."}, "check_against_measurements": {"summary": "The barrier for electrons was compared with 10 measured junctions of β-(Al,Ga)₂O₃ on β-Ga₂O₃ (Bhuiyan et al., 2020, 2021 and 2023; Wakabayashi et al., 2018), each a valence offset from photoemission plus measured gaps, with up to 52% Al, which was rounded to eighths. Its mean error was 0.07 eV in a value and 0.12 eV in a change between two junctions, but nine of the ten come from one laboratory and are uncertain by 0.15 to 0.2 eV, and four are on (100), which isn't offered here since its calculated value depends by up to 0.2 eV on where the alloy's cell is cut. The barrier for holes, on which the type of alignment rests, failed its check, and the face's effect, alloys with In or more Al, other substrates and the gaps are unchecked.", "properties": {"barrier for electrons": {"bar": "met", "least_change_taken_as_resolved": "0.2 eV"}}, "failed": {"barrier for holes": "an error in a change of 0.133 eV, against a bar of 0.06 and 0.125 for predicting no change"}}, "warnings": "An alloy is one small ordered cell, the interfaces are undoped, and the atoms don't vibrate. Whether a layer could be grown, or would relax its strain, separate or take another structure, is untested.", "definitions": "The barrier for electrons is the second layer's conduction edge less the first's, and that for holes is the first's valence edge less the second's. Of the four methods, the last is the result, and the only one that the check against measurements speaks of. The substrate only sets the lattice in the plane. Strain is positive under tension, against a lattice that in an alloy is interpolated linearly between calculated ones.", "barriers_from_the_first_layer_into_the_second_eV": {"r²SCAN": {"electrons": 0.039, "holes": -0.028}, "HSE06": {"electrons": 0.116, "holes": -0.041}, "dielectric-dependent hybrid": {"electrons": 0.08, "holes": -0.142}, "that hybrid with spin–orbit coupling": {"electrons": 0.08, "holes": -0.143}}, "calculated_alignment": "between straddling and staggered, as one barrier is under 0.1 eV", "layers": [{"material": "β-Al₁.₅In₀.₅O₃", "is_an_ordered_model_of_an_alloy": true, "strains_along_the_cell_vectors_in_the_plane_percent": [-0.24, 0.13], "principal_strains_in_the_plane_percent": [-0.24, 0.13], "strain_along_the_growth_percent": 0.71, "mean_bonds_A": {"In–O": 2.14, "Al–O": 1.969, "Al–O in tetrahedra": 1.774}, "electronic_permittivity_r2scan": 3.22, "share_of_exact_exchange": 0.311, "orbitals_of_the_edges_r2scan": {"valence": {"O 2p": 0.969, "Al 3p": 0.02}, "conduction": {"O 2s": 0.283, "O 2p": 0.092, "In 5s": 0.323, "In 5p": 0.02, "Al 3s": 0.275, "Al 3p": 0.008}}, "gap_eV": {"r²SCAN": 3.691, "HSE06": 4.75, "dielectric-dependent hybrid": 6.106, "that hybrid with spin–orbit coupling": 6.107}, "structure_before_relaxing_A": {"symbols": ["O", "O", "O", "O", "O", "O", "O", "O", "O", "O", "O", "O", "In", "Al", "In", "Al", "Al", "Al", "Al", "Al"], "cell": [[12.254, 0.0, 0.0], [0.0, 3.039, 0.0], [-1.300396, 0.0, 5.625467]], "positions": [[1.878866, 0.0, 0.618801], [8.005866, 1.5195, 0.618801], [5.743782, 0.0, 1.445745], [11.870782, 1.5195, 1.445745], [9.565785, 0.0, 2.458329], [3.438785, 1.5195, 2.458329], [1.387819, 0.0, 3.167138], [7.514819, 1.5195, 3.167138], [5.209822, 0.0, 4.179722], [-0.917178, 1.5195, 4.179722], [9.074737, 0.0, 5.006666], [2.947737, 1.5195, 5.006666], [7.679316, 0.0, 1.766397], [1.552316, 1.5195, 1.766397], [3.274288, 0.0, 3.859071], [9.401288, 1.5195, 3.859071], [10.884559, 0.0, 1.153221], [4.757559, 1.5195, 1.153221], [0.069045, 0.0, 4.472247], [6.196045, 1.5195, 4.472247]]}, "structure_after_relaxing_A": {"symbols": ["O", "O", "O", "O", "O", "O", "O", "O", "O", "O", "O", "O", "In", "Al", "In", "Al", "Al", "Al", "Al", "Al"], "cell": [[12.254, 0.0, 0.0], [0.0, 3.039, 0.0], [-1.246663, 0.0, 5.663421]], "positions": [[1.683482, 0.0, 0.548775], [8.047202, 1.5195, 0.525741], [5.556255, 0.0, 1.445821], [11.84022, 1.5195, 1.429477], [9.773254, 0.0, 2.567718], [3.308078, 1.5195, 2.236022], [1.234083, 0.0, 3.095703], [7.699259, 1.5195, 3.427398], [5.451082, 0.0, 4.217599], [-0.832883, 1.5195, 4.233943], [9.323855, 0.0, 5.114646], [2.960135, 1.5195, 5.13768], [7.696657, 0.0, 1.880711], [1.418769, 1.5195, 1.678308], [3.31068, 0.0, 3.78271], [9.588568, 1.5195, 3.985113], [10.962471, 0.0, 1.193935], [4.691113, 1.5195, 1.126756], [0.044866, 0.0, 4.469486], [6.316225, 1.5195, 4.536665]]}}, {"material": "β-AlGaO₃", "is_an_ordered_model_of_an_alloy": true, "strains_along_the_cell_vectors_in_the_plane_percent": [1.85, 2.19], "principal_strains_in_the_plane_percent": [1.85, 2.19], "strain_along_the_growth_percent": -1.2, "mean_bonds_A": {"Al–O": 1.953, "Ga–O in tetrahedra": 1.854}, "electronic_permittivity_r2scan": 3.37, "share_of_exact_exchange": 0.297, "orbitals_of_the_edges_r2scan": {"valence": {"O 2p": 0.987, "Ga 3d": 0.01}, "conduction": {"O 2s": 0.306, "O 2p": 0.055, "Al 3s": 0.208, "Ga 4s": 0.427}}, "gap_eV": {"r²SCAN": 3.703, "HSE06": 4.825, "dielectric-dependent hybrid": 6.044, "that hybrid with spin–orbit coupling": 6.044}, "structure_before_relaxing_A": {"symbols": ["O", "O", "O", "O", "O", "O", "O", "O", "O", "O", "O", "O", "Al", "Al", "Al", "Al", "Ga", "Ga", "Ga", "Ga"], "cell": [[12.254, 0.0, 0.0], [0.0, 3.039, 0.0], [-1.359069, 0.0, 5.479847]], "positions": [[1.872412, 0.0, 0.602783], [7.999412, 1.5195, 0.602783], [5.728703, 0.0, 1.408321], [11.855703, 1.5195, 1.408321], [9.540145, 0.0, 2.394693], [3.413145, 1.5195, 2.394693], [1.354786, 0.0, 3.085154], [7.481786, 1.5195, 3.085154], [5.166228, 0.0, 4.071526], [-0.960772, 1.5195, 4.071526], [9.022519, 0.0, 4.877064], [2.895519, 1.5195, 4.877064], [7.660892, 0.0, 1.720672], [1.533892, 1.5195, 1.720672], [3.234039, 0.0, 3.759175], [9.361039, 1.5195, 3.759175], [10.872531, 0.0, 1.123369], [4.745531, 1.5195, 1.123369], [0.0224, 0.0, 4.356478], [6.1494, 1.5195, 4.356478]]}, "structure_after_relaxing_A": {"symbols": ["O", "O", "O", "O", "O", "O", "O", "O", "O", "O", "O", "O", "Al", "Al", "Al", "Al", "Ga", "Ga", "Ga", "Ga"], "cell": [[12.254, 0.0, 0.0], [0.0, 3.039, 0.0], [-1.439284, 0.0, 5.479322]], "positions": [[1.796307, -0.0, 0.633096], [7.923307, 1.5195, 0.633096], [5.776248, -0.0, 1.439448], [11.903248, 1.5195, 1.439448], [9.463234, 0.0, 2.381078], [3.336234, 1.5195, 2.381078], [1.351483, -0.0, 3.098244], [7.478483, 1.5195, 3.098244], [5.038468, -0.0, 4.039874], [-1.088532, 1.5195, 4.039874], [9.01841, 0.0, 4.846226], [2.89141, 1.5195, 4.846226], [7.634538, -0.0, 1.730602], [1.507538, 1.5195, 1.730602], [3.180178, 0.0, 3.74872], [9.307178, 1.5195, 3.74872], [10.885902, -0.0, 1.147825], [4.758902, 1.5195, 1.147825], [-0.071186, 0.0, 4.331497], [6.055814, 1.5195, 4.331497]]}}], "superlattice": {"thicknesses_A": {"β-Al₁.₅In₀.₅O₃": 14.2, "β-AlGaO₃": 13.7}, "atoms_held": [1, 4, 7, 10, 13, 16, 19, 21, 23, 25, 26, 28, 31, 34, 37, 39, 41, 44, 46, 48, 51, 53, 54, 56, 58, 60, 63, 66, 69, 72, 75, 78, 80, 82, 85, 88, 91, 93, 95, 98], "structure_before_relaxing_A": {"symbols": ["O", "O", "O", "O", "O", "O", "O", "O", "O", "O", "O", "O", "O", "O", "O", "O", "O", "O", "O", "O", "O", "O", "O", "O", "O", "O", "O", "O", "O", "O", "In", "In", "In", "Al", "Al", "Al", "In", "In", "Al", "Al", "Al", "Al", "Al", "Al", "Al", "Al", "Al", "Al", "Al", "Al", "O", "O", "O", "O", "O", "O", "O", "O", "O", "O", "O", "O", "O", "O", "O", "O", "O", "O", "O", "O", "O", "O", "O", "O", "O", "O", "O", "O", "O", "O", "Al", "Al", "Al", "Al", "Al", "Al", "Al", "Al", "Al", "Al", "Ga", "Ga", "Ga", "Ga", "Ga", "Ga", "Ga", "Ga", "Ga", "Ga"], "cell": [[12.254, 0.0, 0.0], [0.0, 3.039, 0.0], [5.539132, 0.0, 27.856857]], "positions": [[1.683482, 0.0, 0.548775], [12.690819, 0.0, 6.212196], [11.444156, 0.0, 11.875617], [8.047202, 1.5195, 0.525741], [6.800539, 1.5195, 6.189162], [5.553876, 1.5195, 11.852583], [5.556255, 0.0, 1.445821], [4.309592, 0.0, 7.109242], [3.062929, 0.0, 12.772663], [11.84022, 1.5195, 1.429477], [10.593557, 1.5195, 7.092898], [9.346894, 1.5195, 12.756319], [9.773254, 0.0, 2.567718], [8.526591, 0.0, 8.231139], [7.279928, 0.0, 13.89456], [3.308078, 1.5195, 2.236022], [2.061415, 1.5195, 7.899443], [13.068752, 1.5195, 13.562864], [1.234083, 0.0, 3.095703], [12.24142, 0.0, 8.759124], [7.699259, 1.5195, 3.427398], [6.452596, 1.5195, 9.090819], [5.451082, 0.0, 4.217599], [4.204419, 0.0, 9.88102], [11.421117, 1.5195, 4.233943], [10.174454, 1.5195, 9.897364], [9.323855, 0.0, 5.114646], [8.077192, 0.0, 10.778067], [2.960135, 1.5195, 5.13768], [13.967472, 1.5195, 10.801101], [7.696657, 0.0, 1.880711], [6.449994, 0.0, 7.544132], [5.203331, 0.0, 13.207553], [1.418769, 1.5195, 1.678308], [12.426106, 1.5195, 7.341729], [11.179443, 1.5195, 13.00515], [3.31068, 0.0, 3.78271], [2.064017, 0.0, 9.446131], [9.588568, 1.5195, 3.985113], [8.341905, 1.5195, 9.648534], [10.962471, 0.0, 1.193935], [9.715808, 0.0, 6.857356], [8.469145, 0.0, 12.520777], [4.691113, 1.5195, 1.126756], [3.44445, 1.5195, 6.790177], [14.451787, 1.5195, 12.453598], [12.298866, 0.0, 4.469486], [11.052203, 0.0, 10.132907], [6.316225, 1.5195, 4.536665], [5.069562, 1.5195, 10.200086], [10.214007, 0.0, 17.531309], [8.774723, 0.0, 23.010632], [4.087007, 1.5195, 17.531309], [14.901723, 1.5195, 23.010632], [14.193948, 0.0, 18.337662], [12.754664, 0.0, 23.816983], [8.066948, 1.5195, 18.337662], [6.627664, 1.5195, 23.816983], [5.626934, 0.0, 19.279292], [16.44165, 0.0, 24.758614], [11.753934, 1.5195, 19.279292], [10.31465, 1.5195, 24.758614], [11.208467, 0.0, 14.517135], [9.769183, 0.0, 19.996458], [8.329899, 0.0, 25.475779], [5.081467, 1.5195, 14.517135], [15.896183, 1.5195, 19.996458], [14.456899, 1.5195, 25.475779], [14.895452, 0.0, 15.458765], [13.456168, 0.0, 20.938088], [12.016884, 0.0, 26.41741], [8.768452, 1.5195, 15.458765], [7.329168, 1.5195, 20.938088], [5.889884, 1.5195, 26.41741], [6.621394, 0.0, 16.265117], [5.18211, 0.0, 21.74444], [15.996826, 0.0, 27.223761], [12.748394, 1.5195, 16.265117], [11.30911, 1.5195, 21.74444], [9.869826, 1.5195, 27.223761], [3.798238, 0.0, 18.628816], [14.612954, 0.0, 24.108137], [9.925238, 1.5195, 18.628816], [8.485954, 1.5195, 24.108137], [13.037162, 0.0, 15.167612], [11.597878, 0.0, 20.646934], [10.158594, 0.0, 26.126255], [6.910162, 1.5195, 15.167612], [5.470878, 1.5195, 20.646934], [16.285594, 1.5195, 26.126255], [7.049602, 0.0, 18.046038], [5.610318, 0.0, 23.52536], [13.176602, 1.5195, 18.046038], [11.737318, 1.5195, 23.52536], [9.785798, 0.0, 15.750388], [8.346514, 0.0, 21.22971], [6.90723, 0.0, 26.709032], [3.658798, 1.5195, 15.750388], [14.473514, 1.5195, 21.22971], [13.03423, 1.5195, 26.709032]]}, "structure_after_relaxing_A": {"symbols": ["O", "O", "O", "O", "O", "O", "O", "O", "O", "O", "O", "O", "O", "O", "O", "O", "O", "O", "O", "O", "O", "O", "O", "O", "O", "O", "O", "O", "O", "O", "In", "In", "In", "Al", "Al", "Al", "In", "In", "Al", "Al", "Al", "Al", "Al", "Al", "Al", "Al", "Al", "Al", "Al", "Al", "O", "O", "O", "O", "O", "O", "O", "O", "O", "O", "O", "O", "O", "O", "O", "O", "O", "O", "O", "O", "O", "O", "O", "O", "O", "O", "O", "O", "O", "O", "Al", "Al", "Al", "Al", "Al", "Al", "Al", "Al", "Al", "Al", "Ga", "Ga", "Ga", "Ga", "Ga", "Ga", "Ga", "Ga", "Ga", "Ga"], "cell": [[12.254, 0.0, 0.0], [0.0, 3.039, 0.0], [5.539132, 0.0, 27.856857]], "positions": [[1.729753, 0.0, 0.645376], [12.690819, 0.0, 6.212196], [11.489536, 0.0, 11.884221], [8.051621, 1.5195, 0.498127], [6.800539, 1.5195, 6.189162], [5.572574, 1.5195, 11.815337], [5.52677, 0.0, 1.42078], [4.309592, 0.0, 7.109242], [3.01572, 0.0, 12.707712], [11.843478, 1.5195, 1.421291], [10.593557, 1.5195, 7.092898], [9.390048, 1.5195, 12.787261], [9.761324, 0.0, 2.56352], [8.526591, 0.0, 8.231139], [7.22082, 0.0, 13.813142], [3.322715, 1.5195, 2.23579], [2.061415, 1.5195, 7.899443], [13.084321, 1.5195, 13.70941], [1.241858, 0.0, 3.117441], [12.24142, 0.0, 8.759124], [7.689858, 1.5195, 3.410789], [6.452596, 1.5195, 9.090819], [5.457223, 0.0, 4.222146], [4.204419, 0.0, 9.88102], [11.420371, 1.5195, 4.223114], [10.174454, 1.5195, 9.897364], [9.323855, 0.0, 5.114646], [8.097492, 0.0, 10.778516], [2.960135, 1.5195, 5.13768], [13.916771, 1.5195, 10.805029], [7.673255, 0.0, 1.850571], [6.449994, 0.0, 7.544132], [5.123187, 0.0, 13.12919], [1.418164, 1.5195, 1.746684], [12.426106, 1.5195, 7.341729], [11.250647, 1.5195, 13.021763], [3.339829, 0.0, 3.780793], [2.064017, 0.0, 9.446131], [9.57869, 1.5195, 3.97613], [8.341905, 1.5195, 9.648534], [10.948165, 0.0, 1.194899], [9.715808, 0.0, 6.857356], [8.48868, 0.0, 12.513508], [4.672141, 1.5195, 1.060268], [3.44445, 1.5195, 6.790177], [14.379543, 1.5195, 12.480733], [12.298866, 0.0, 4.469486], [11.063023, 0.0, 10.13698], [6.316225, 1.5195, 4.536665], [5.063301, 1.5195, 10.181502], [10.236122, 0.0, 17.537637], [8.774723, 0.0, 23.010632], [4.065527, 1.5195, 17.537685], [14.901723, 1.5195, 23.010632], [14.193948, 0.0, 18.337662], [12.761237, 0.0, 23.831188], [8.066948, 1.5195, 18.337662], [6.629224, 1.5195, 23.803204], [5.626934, 0.0, 19.279292], [16.449637, 0.0, 24.779587], [11.753934, 1.5195, 19.279292], [10.307686, 1.5195, 24.74805], [11.150124, 0.0, 14.432215], [9.769183, 0.0, 19.996458], [8.320044, 0.0, 25.470981], [5.069687, 1.5195, 14.662664], [15.896183, 1.5195, 19.996458], [14.477747, 1.5195, 25.478203], [14.840765, 0.0, 15.404352], [13.456168, 0.0, 20.938088], [11.985718, 0.0, 26.410807], [8.821639, 1.5195, 15.490859], [7.329168, 1.5195, 20.938088], [5.899882, 1.5195, 26.400837], [6.679229, 0.0, 16.264772], [5.18211, 0.0, 21.74444], [16.058322, 0.0, 27.317581], [12.717917, 1.5195, 16.221992], [11.30911, 1.5195, 21.74444], [9.851199, 1.5195, 27.212489], [3.798238, 0.0, 18.628816], [14.641132, 0.0, 24.111216], [9.925238, 1.5195, 18.628816], [8.476584, 1.5195, 24.10038], [12.957741, 0.0, 15.086213], [11.597878, 0.0, 20.646934], [10.132916, 0.0, 26.106416], [6.995714, 1.5195, 15.179549], [5.470878, 1.5195, 20.646934], [16.293914, 1.5195, 26.193332], [7.056858, 0.0, 18.048787], [5.610318, 0.0, 23.52536], [13.160703, 1.5195, 18.019154], [11.737318, 1.5195, 23.52536], [9.816243, 0.0, 15.751721], [8.346514, 0.0, 21.22971], [6.897396, 0.0, 26.710794], [3.573027, 1.5195, 15.788348], [14.473514, 1.5195, 21.22971], [13.014679, 1.5195, 26.633748]]}}, "run_times": ["r²SCAN relaxation of a strained layer in the DFT code (20 atoms): 19 s on 16 vCPUs (AMD EPYC).", "r²SCAN bands and permittivity of a strained layer in the DFT code (20 atoms): 83 s on 16 vCPUs (Intel Xeon).", "r²SCAN, HSE06, dielectric-dependent hybrid and spin–orbit levels of a strained layer in the DFT code (20 atoms): 45 s on 16 vCPUs (AMD EPYC).", "r²SCAN relaxation of a strained layer in the DFT code (20 atoms): 17 s on 16 vCPUs (AMD EPYC).", "r²SCAN bands and permittivity of a strained layer in the DFT code (20 atoms): 202 s on 16 vCPUs (AMD EPYC).", "r²SCAN, HSE06, dielectric-dependent hybrid and spin–orbit levels of a strained layer in the DFT code (20 atoms): 48 s on 16 vCPUs (AMD EPYC).", "r²SCAN relaxation of the superlattice (100 atoms): 134 s on 16 vCPUs (Intel Xeon)."]}